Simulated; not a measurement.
{"formula": "Ca2CuO3", "space_group": "Immm", "property": "thermal expansion", "method": {"name": "the quasi-harmonic approximation to first order (Grüneisen's relation), by finite displacements in r²SCAN", "program": "The DFT code for the forces and stresses, with our own scripts for the phonons and their sums", "known_error": "In our test of r²SCAN on 31 insulators without moments, mostly simple and all bonded in three dimensions, the mean coefficient near 300 K was typically 9% from the measured one, and nine in ten were within 20%, while the seven whose axes were compared, all uniaxial, were typically 1 × 10⁻⁶/K off along an axis and 4 at worst, which a crystal that expands more may exceed."}, "notes": ["The phonons are frozen waves at 10 special wavevectors, in supercells of up to 36 atoms, with the crystal pulled and pushed by up to 0.8%.", "The modes and the stiffness are kept as at 0 K, so above 300 K a real crystal's coefficient usually rises further than these do.", "The full quasi-harmonic approximation, which lets the crystal soften as it swells, tends to overshoot in insulators. Here the full approximation takes each frequency as a straight line in the strain. In our test on seven cubic crystals, a fifth to a third of its rise over the first-order value came from that simplification.", "The listed modes are at the volume of 0 K, and their Grüneisen parameters are for pressure from all sides. A single mode's is less sure than a group's, above all at a low frequency.", "Left out are defects, melting and other changes of phase, and any anharmonicity beyond the modes' shift with strain.", "The spins are held in their order of 0 K at every temperature, so the change of volume as that order is lost, as in Invar, is left out too, as is their heat capacity.", "Heat's excitation of an ion's low-lying d or f levels isn't calculated, so where such levels are unequally filled the axes can be far off.", "A mean coefficient is over the directions, and at one temperature unless a range is named. The bulk moduli are Reuss's bound. Those at 0 and 300 K are the static lattice's at those temperatures' volumes, so they have only the softening that comes from swelling. The modes are grouped by frequency, and their Grüneisen parameters are weighted by heat capacity. Those, the thermal pressures and any compliances are at the volume of 0 K with zero-point motion, and the mean coefficient is the thermal pressure over three times the modulus there.", "Wavevectors q are in the reciprocal axes of the conventional cell.", "The remaining notes are on the crystal's structure and ground state.", "r²SCAN can choose the wrong magnetic order, or give one to a crystal that really has none."], "caution": "Some of these results are doubtful; see the notes after them.", "values": {"mean_linear_expansion_at_300_K_1e-6_per_K": 12.6, "expansion_by_axis_at_300_K_1e-6_per_K": {"a": 19.3, "b": 9.1, "c": 9.4}, "thermal_pressure_by_axis_at_300_K_MPa_per_K": {"a": 4.4, "b": 4.3, "c": 4.5}, "compliances_at_0_K_per_TPa": {"S11": 5.62, "S22": 4.63, "S33": 4.88, "S12": -0.38, "S13": -0.84, "S23": -2.05}, "mean_linear_expansion_by_temperature_1e-6_per_K": {"100 K": 5.5, "200 K": 10.6, "300 K": 12.6, "400 K": 13.5, "500 K": 13.9, "700 K": 14.4, "1000 K": null, "1300 K": null}, "mean_linear_expansion_from_300_to_1000_K_1e-6_per_K": null, "fully_quasi_harmonic_expansion_at_300_K_1e-6_per_K": 13.3, "mean_gruneisen_parameter_at_300_K": 1.6, "mean_frequency_by_third_of_the_modes_cm-1": {"lowest": 166, "middle": 268, "highest": 460}, "gruneisen_parameter_by_third_of_the_modes": {"lowest": 1.7, "middle": 1.8, "highest": 1.2}, "part_of_mean_expansion_by_third_of_the_modes_1e-6_per_K": {"lowest": 5.0, "middle": 5.0, "highest": 2.6}, "thermal_pressure_at_300_K_MPa_per_K": 4.4, "zero_point_swelling_percent_of_volume": 0.9, "volume_at_300_K_Å3_per_atom": 12.6, "density_at_300_K_g_per_cm3": 4.21, "static_bulk_modulus_GPa": 120, "bulk_modulus_at_0_K_GPa": 116, "bulk_modulus_at_300_K_GPa": 114, "heat_capacity_at_constant_pressure_at_300_K_J_per_K_mol_atoms": 21.1, "specific_heat_at_300_K_J_per_g_K": 0.661, "calculated_wavevectors": [{"at": "q = (1/6, 1/6, 0)", "percent_of_zone": 7.4, "modes_as_cm-1_and_gruneisen_parameter": [[90, 0.7], [94, 0.7], [130, 2.1], [179, 2.1], [198, 1.31], [206, 2.14], [207, 2.2], [233, 2.2], [242, 1.73], [279, 2.27], [296, 1.2], [298, 1.32], [323, 1.43], [389, 1.29], [407, 1.21], [493, 1.26], [508, 1.04], [662, 1.36]]}, {"at": "q = (1/6, 1/6, 2/3)", "percent_of_zone": 14.8, "modes_as_cm-1_and_gruneisen_parameter": [[106, 2.1], [117, 0.6], [157, 1.8], [172, 1.56], [187, 1.75], [199, 1.71], [216, 2.43], [237, 2.41], [250, 1.28], [255, 1.82], [287, 1.75], [288, 1.67], [317, 1.38], [368, 1.23], [427, 1.28], [473, 1.25], [549, 1.0], [663, 1.34]]}, {"at": "q = (1/6, 1/2, 1/3)", "percent_of_zone": 14.8, "modes_as_cm-1_and_gruneisen_parameter": [[145, 0.7], [159, 1.6], [171, 2.42], [180, 2.22], [190, 2.5], [208, 1.13], [224, 2.73], [241, 2.34], [253, 2.04], [254, 2.24], [283, 1.49], [301, 0.88], [334, 1.29], [399, 1.19], [423, 1.36], [477, 1.11], [514, 1.14], [598, 1.27]]}, {"at": "q = (1/6, 1/2, 0)", "percent_of_zone": 7.4, "modes_as_cm-1_and_gruneisen_parameter": [[145, 0.8], [163, 1.5], [164, 2.4], [183, 2.44], [199, 2.16], [201, 1.12], [217, 2.98], [250, 2.21], [253, 2.12], [253, 2.21], [283, 1.36], [298, 1.07], [337, 1.21], [390, 1.23], [443, 1.2], [463, 1.24], [516, 1.1], [598, 1.27]]}, {"at": "q = (1/6, 1/6, 1/3)", "percent_of_zone": 14.8, "modes_as_cm-1_and_gruneisen_parameter": [[91, 1.8], [102, 0.6], [147, 1.5], [174, 2.1], [193, 1.19], [202, 2.0], [210, 2.45], [235, 2.41], [247, 1.51], [269, 1.91], [289, 1.65], [302, 1.33], [321, 1.4], [380, 1.23], [415, 1.3], [478, 1.21], [531, 1.05], [662, 1.35]]}, {"at": "q = (1/6, 1/6, 1)", "percent_of_zone": 7.4, "modes_as_cm-1_and_gruneisen_parameter": [[121, 0.5], [130, 2.5], [144, 1.3], [162, 1.5], [198, 1.66], [202, 2.37], [220, 2.35], [239, 1.75], [246, 1.69], [254, 1.43], [275, 1.87], [289, 1.79], [313, 1.45], [364, 1.21], [432, 1.25], [473, 1.29], [554, 0.97], [664, 1.34]]}, {"at": "q = (1/2, 1/6, 1/3)", "percent_of_zone": 14.8, "modes_as_cm-1_and_gruneisen_parameter": [[122, 0.0], [161, 2.6], [165, 2.0], [174, 1.71], [187, 1.7], [210, 1.81], [230, 1.53], [291, 2.0], [299, 1.91], [303, 1.92], [315, 1.4], [340, 1.49], [366, 1.06], [377, 1.15], [396, 0.96], [455, 1.25], [504, 1.17], [654, 1.38]]}, {"at": "q = (1/2, 1/6, 0)", "percent_of_zone": 7.4, "modes_as_cm-1_and_gruneisen_parameter": [[123, 0.1], [162, 2.5], [166, 1.4], [169, 2.2], [187, 1.7], [210, 1.97], [232, 1.44], [292, 1.86], [299, 2.11], [302, 1.78], [314, 1.46], [346, 1.48], [356, 1.11], [381, 1.14], [395, 0.95], [460, 1.21], [502, 1.19], [654, 1.38]]}, {"at": "q = (1/2, 1/2, 1/3)", "percent_of_zone": 7.4, "modes_as_cm-1_and_gruneisen_parameter": [[131, -0.3], [186, 2.72], [196, 3.97], [198, 2.65], [199, 0.6], [222, 1.36], [254, 1.43], [257, 1.8], [272, 1.82], [283, 2.58], [308, 1.75], [323, 1.16], [341, 1.06], [388, 0.66], [418, 0.95], [422, 1.54], [485, 1.25], [591, 1.29]]}, {"at": "q = (1/2, 1/2, 0)", "percent_of_zone": 3.7, "modes_as_cm-1_and_gruneisen_parameter": [[131, -0.4], [185, 2.73], [194, 0.8], [196, 4.03], [197, 2.68], [238, 1.04], [243, 1.46], [260, 1.79], [268, 1.91], [285, 2.5], [307, 1.86], [329, 1.16], [335, 1.05], [388, 0.65], [418, 0.95], [424, 1.51], [484, 1.26], [591, 1.28]]}]}, "measured": ["Measured: density 4.28 g/cm³ (single crystal, directly measured density).", "Measured: density 4.21 g/cm³ (single crystal, X-ray density).", "Measured: volume 12.56 Å³/atom (diffraction)."], "structure": {"cell": {"a": 3.248, "b": 3.774, "c": 12.142}, "sites": [["Ca", "4i", 0, 0, 0.3504], ["Cu", "2a", 0, 0, 0], ["O", "2d", 0.5, 0, 0.5], ["O", "4i", 0, 0, 0.1604]], "relaxed_in": "r²SCAN", "starting_structure": "a measured one from the Crystallography Open Database"}, "ground_state": {"method": "r²SCAN", "program": "dft", "energy_above_hull_meV_per_atom": 0, "magnetic_order": "antiferromagnetic"}, "notes_on_the_results": {"notes": ["As a check, a set that samples the zone more coarsely (3 special wavevectors, in supercells of up to 24 atoms) gives a mean coefficient of 12.5 × 10⁻⁶/K and a mean Grüneisen parameter of 1.59, both at 300 K. Along an axis the two sets' coefficients differ by up to 0.3 × 10⁻⁶/K. Both sets were chosen by the learned potential PET-OMat, which gives 15.5 × 10⁻⁶/K for the mean coefficient at 300 K, on a structure that the potential relaxed and DFT didn't.", "By 1000 K its length along an axis has changed by over 1.7%, beyond which this first-order theory isn't trusted. At face value, and if the crystal stays solid, its mean coefficients in 10⁻⁶/K are 14.6 at 1000 K, 14.7 at 1300 K and an average of 14.1 from 300 to 1000 K, none of which is counted as a result.", "In the coarser set of wavevectors, the Grüneisen parameters of the groups of modes differ by up to 0.05, and their mean frequencies by up to 5%.", "Modes with a negative Grüneisen parameter cancel under 1% of what the rest adds to the mean coefficient. In the coarser set that share is 0%.", "In DFT the crystal has no imaginary mode at the wavevectors that were calculated for these numbers, near the volume that zero-point motion gives it. It is stable throughout the zone in the learned potential PET-OMat, on a structure that the potential relaxed and DFT didn't.", "A separate calculation of its harmonic spectrum, by frozen waves, found no imaginary mode at its own wavevectors.", "The remaining notes are on the crystal's structure and ground state.", "Without a U, the gap in r²SCAN of a compound with moments on an open d shell can be several times too narrow."]}, "run_times": {"this_property": ["The learned potential PET-OMat, relaxation, and quasi-harmonic phonons in supercells (6-atom unit cell): 54 s on 4 vCPUs (Intel Xeon).", "r²SCAN single point, 4 runs (12 atoms, 160 k-points, spin-polarised): 9 to 14 s each on 4 vCPUs (AMD EPYC), summing to 41 s.", "r²SCAN single point, 9 runs (12 atoms, 160 k-points, spin-polarised): 4 to 8 s each on 16 vCPUs, summing to 52 s.", "r²SCAN single point, 5 runs (12 atoms, 160 k-points, spin-polarised): 13 to 14 s each on 4 vCPUs (AMD EPYC), summing to 67 s.", "r²SCAN single point, 532 runs (spin-polarised): from 6 s (12 atoms, 160 k-points) to 81 s (36 atoms, 60 k-points) on 16 vCPUs (AMD EPYC), summing to 7.6 h.", "Together these used 122 vCPU-hours."]}}